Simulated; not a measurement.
{"formula": "UOCl2", "space_group": "Pbam", "property": "Bader charges", "method": {"name": "r²SCAN+U (U = 1 eV on uranium), with Bader's analysis of the density", "program": "our DFT code", "known_error": "In our tests on over 100 crystals, our DFT code's and VASP's mean charges of an element differed by 0.01 e in the median, and by about 0.3 e at most, in perchlorates, where our DFT code's match a calculation with all the electrons."}, "notes": ["Sites are numbered by element in the order of the structure's list, and are given only where an element's atoms differ by 0.05 e or more.", "A Bader charge is not an oxidation state: in a salt it's usually smaller, and in an alloy it also counts how the atoms share the space.", "Our own script averages the atoms' charges, and gives any maximum of the density on a bond between two like atoms of a non-metal or metalloid to those atoms.", "The values leave out spin–orbit coupling.", "The remaining notes are on the crystal's structure and ground state.", "The ground state's moments on uranium are the spins alone, without the orbital moments that spin–orbit coupling brings. The real moments on uranium, and their order, may be quite different, or they may vanish.", "In our tests on UO₂, CeO₂ and CeF₃, the gap in r²SCAN+U was about 1 to 3 eV too narrow (against the measured gaps in Chen and Kaltsoyannis, J. Phys. Chem. C 126, 11426, 2022; Lukens et al., Chemical Science, 2023; and Itoh et al., Journal of Luminescence, 2009).", "r²SCAN+U can choose the wrong magnetic order, or give one to a crystal that really has none."], "caution": "The crystal's structure or ground state is in some doubt; see the notes after the results.", "structure": {"cell": {"a": 15.329, "b": 18.044, "c": 4.005}, "sites": [["U", "4g", 0.1683, 0.2487, 0], ["U", "4g", 0.2237, 0.4691, 0], ["U", "4h", 0.1534, 0.8304, 0.5], ["O", "4g", 0.2368, 0.8459, 0], ["O", "4h", 0.2213, 0.259, 0.5], ["O", "4h", 0.2244, 0.9381, 0.5], ["Cl", "4g", 0.0686, 0.9165, 0], ["Cl", "4g", 0.0757, 0.3804, 0], ["Cl", "4g", 0.1346, 0.7151, 0], ["Cl", "4g", 0.1745, 0.0957, 0], ["Cl", "4h", 0.0334, 0.2152, 0.5], ["Cl", "4h", 0.1285, 0.5423, 0.5]], "relaxed_in": "r²SCAN+U (U = 1 eV on uranium)", "starting_structure": "a measured one from the Crystallography Open Database"}, "values": {"mean_charges_e": {"U": 2.58, "O": -1.24, "Cl": -0.67}, "charges_of_unlike_sites_e": {"Cl1": -0.66, "Cl2": -0.65, "Cl3": -0.66, "Cl4": -0.68, "Cl5": -0.71, "Cl6": -0.66}, "mean_basin_volumes_Å3": {"U": 17.5, "O": 12.3, "Cl": 30.4}}, "ground_state": {"method": "r²SCAN+U", "program": "our DFT code", "energy_above_hull_meV_per_atom": 0, "magnetic_order": "ferromagnetic", "kind_of_order_is_decided_in_this_method": false}, "notes_on_the_results": {"notes": ["The remaining notes are on the crystal's structure and ground state.", "The magnetic order is undecided, since the lowest states are too close to rank with confidence."]}, "run_times": {"this_property": ["Our DFT code, r²SCAN+U single point with Bader charges (48 atoms, 40 k-points, spin-polarised): 6.6 min on 16 vCPUs (AMD EPYC)."]}}